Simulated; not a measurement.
{"formula": "HfNAt", "space_group": "Pmmn", "property": "relaxed structure and formation energy", "method": {"name": "r²SCAN+rVV10", "program": "our DFT code", "known_error": "On layered crystals in our tests, it missed measured formation enthalpies by 0.08 eV per atom and volumes by 1.9% on average."}, "notes": ["A learned potential took the relaxation's first steps, and DFT finished it. No distortion of lower symmetry was looked for, except any that an order of spins or orbitals brings, so the crystal may be unstable against one.", "The values with spin–orbit coupling rest on a further run, with no atom moved. All the others leave it out. In our tests on six compounds, our DFT code and VASP differed by 0.01 eV per atom on average in the coupling's effect on the formation energy.", "The hull is built from a list of measured and predicted phases of these elements, in the same method. Most of those were relaxed by a learned potential and then loosely by DFT, which in a few left the potential's cell as it was.", "Rough estimates, from structures that learned potentials relaxed, put some other structures of this formula higher, and DFT didn't calculate them.", "Nearly all the compounds of At from which the hull is built are copies of like elements' compounds, so a missing competing phase is likelier than usual.", "Spin–orbit coupling, left out unless a result names it, is strong in At. In our r²SCAN tests it raised four astatides' formation energies by 0.2 eV per At atom, lowered KAtF₄'s by as much, and narrowed the astatides' gaps by up to 0.9 eV.", "Astatine has no stable isotope, so this crystal is radioactive.", "The gap in r²SCAN+rVV10 is typically 20 to 30% too narrow, by our tests.", "With spin–orbit coupling a gap in r²SCAN+rVV10 is usually too narrow, so it needn't be nearer the real one than the gap without."], "structure": {"origin_choice": 2, "cell": {"a": 3.754, "b": 4.099, "c": 9.649}, "sites": [["Hf", "2a", 0.25, 0.25, 0.0847], ["N", "2b", 0.25, 0.75, 0.0249], ["At", "2b", 0.25, 0.75, 0.6689]], "relaxed_in": "r²SCAN+rVV10", "before_relaxation": {"source": "a guess, made by putting other elements into another crystal's structure, with its cell estimated from like compounds, by learned potentials and a fit to DFT's volumes", "space_group": "Pmmn", "origin_choice": 2, "cell": {"a": 3.753, "b": 4.098, "c": 10.034}, "sites": [["Hf", "2a", 0.25, 0.25, 0.0818], ["N", "2b", 0.25, 0.75, 0.0213], ["At", "2b", 0.25, 0.75, 0.6759]]}}, "values": {"formation_energy_eV_per_atom": -1.538, "energy_above_hull_meV_per_atom": 0, "band_gap_eV": 1.45, "gap_is_direct": true, "least_direct_gap_eV": 1.45, "density_g_per_cm3": 9.0, "volume_Å3_per_atom": 24.75, "magnetic_order": "none", "formation_energy_with_spin_orbit_eV_per_atom": -1.474, "band_gap_with_spin_orbit_eV": 0.99, "least_direct_gap_with_spin_orbit_eV": 0.99, "dimensions_of_bonding": 2, "is_polar": false, "nearest_neighbours_Å": {"Hf–N": 2.13, "Hf–At": 3.03}, "neighbours": {"Hf": "4 N (2 at 2.13 and 2 at 2.15 Å) and 2 At at 3.03 Å", "N": "4 Hf (2 at 2.13 and 2 at 2.15 Å)", "At": "2 Hf at 3.03 Å (77° apart)"}, "shortest_distances_of_other_pairs_Å": {"Hf–Hf": 3.22}, "lowest_mixture_of_other_formulas": [{"formula": "Hf3N4", "space_group": "Pnma", "share_of_atoms": 0.583, "formation_energy_eV_per_atom": -1.947, "structure_is_from": "the Materials Project"}, {"formula": "HfAt4", "space_group": "C2/c", "share_of_atoms": 0.417, "formation_energy_eV_per_atom": -0.733, "structure_is_by_analogy": true}], "energy_above_that_mixture_meV_per_atom": -96}, "notes_on_the_results": {"notes": ["Through its 4 N, Hf shares edges with 4 Hf, and corners with 4 Hf (Hf–N–Hf 121 to 149°). That count leaves out At.", "The strongest bonds, judged by their lengths, form layers, and the shortest contact between those is At–At at 4.28 Å.", "The formation energy is relative to hcp Hf, N₂ molecules and solid At₂ (a calculated form, as the solid has never been made).", "The relaxed crystal is itself among the listed phases, one built by analogy with a form of HfNI.", "No moments survive from a start with parallel spins.", "The band gap is direct, at Γ."]}, "run_times": {"relaxation_and_ground_state": ["The learned potential PET-MAD, first guess at the structure, which DFT may not use (6 atoms): 12 s on 4 vCPUs (AMD EPYC).", "Our DFT code, r²SCAN+rVV10 single point, 2 runs (6 atoms): 11 s (40 k-points) and 25 s (60 k-points, spin-polarised) on 4 vCPUs (Intel Xeon).", "Our DFT code, r²SCAN+rVV10 relaxation (6 atoms, 60 k-points, 19 steps): 2.6 min on 4 vCPUs (Intel Xeon).", "Our DFT code, r²SCAN+rVV10 relaxation (6 atoms, 252 k-points, 7 steps): 39 s on 16 vCPUs (AMD EPYC).", "Our DFT code, r²SCAN+rVV10 single point with band energies, 2 runs (6 atoms, 60 k-points): 12 s (bands at 8 k-points) and 24 s (bands at 102 k-points) on 4 vCPUs (Intel Xeon).", "Our DFT code, r²SCAN+rVV10+SOC single point with band energies (6 atoms, 40 k-points, bands at 14 k-points): 67 s on 4 vCPUs (Intel Xeon).", "Our DFT code, r²SCAN+rVV10+SOC single point with band energies (6 atoms, 40 k-points, with a search for the band edges over many further k-points): 62 s on 16 vCPUs (AMD EPYC).", "Together these used 47 vCPU-minutes."]}}